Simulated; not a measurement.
{"formula": "AgS", "space_group": "C2/c", "property": "relaxed structure and formation energy", "method": {"name": "r²SCAN", "program": "dft", "known_error": "On compounds other than oxides and halides in our tests, it missed measured formation enthalpies by 0.06 eV per atom and volumes by 1.6% on average. Its competing phases and elements may have used any of our builds. Put on one zero, their energies agreed within 0.13 meV per atom in nine of ten, but about one magnetic run in fifty ended in another state."}, "notes": ["A learned potential took the relaxation's first steps, and DFT finished it. No distortion of lower symmetry was looked for, except any that an order of spins or orbitals brings, so the crystal may be unstable against one.", "The hull is built from a list of measured and predicted phases of these elements, in the same method. Most of those were relaxed by a learned potential and then loosely by DFT, which in a few left the potential's cell as it was.", "In our tests the cohesive energies of 22 transition metals missed by 0.4 eV per atom on average, and a compound carries its elements' errors in proportion.", "The states at the Fermi level are averaged over about 0.1 eV.", "The formation energy is relative to fcc Ag and orthorhombic S₈."], "values": {"formation_energy_eV_per_atom": -0.043, "energy_above_hull_meV_per_atom": 60, "cohesive_energy_eV_per_atom": 2.96, "band_gap_eV": 0.0, "states_at_fermi_level_per_eV_per_atom": 0.36, "unenhanced_sommerfeld_coefficient_mJ_per_K2_per_mol_of_atoms": 0.86, "density_g_per_cm3": 5.83, "volume_Å3_per_atom": 19.93, "magnetic_order": "none", "dimensions_of_bonding": 3, "is_polar": false, "nearest_neighbours_Å": {"Ag–S": 2.44}, "neighbours": {"Ag": "6 S (2 at 2.44, 2 at 2.54 and 2 at 3.31 Å)", "S": "6 Ag (2 at 2.44, 2 at 2.54 and 2 at 3.31 Å)"}, "shortest_distances_of_other_pairs_Å": {"Ag–Ag": 3.72}, "lowest_mixture_of_other_formulas": [{"formula": "AgS2", "space_group": "Pa-3", "share_of_atoms": 0.5, "formation_energy_eV_per_atom": -0.08, "structure_is_by_analogy": true}, {"formula": "Ag2S", "space_group": "Cmcm", "share_of_atoms": 0.5, "formation_energy_eV_per_atom": -0.125, "structure_is_from": "the Materials Project"}], "energy_above_that_mixture_meV_per_atom": 60}, "structure": {"cell": {"a": 6.087, "b": 4.294, "c": 6.332, "beta": 105.59}, "sites": [["Ag", "4c", 0.25, 0.25, 0], ["S", "4e", 0, 0.1143, 0.25]], "relaxed_in": "r²SCAN", "before_relaxation": {"source": "a calculated one from the Alexandria database", "space_group": "C2/c", "cell": {"a": 6.02, "b": 4.589, "c": 6.329, "beta": 104.62}, "sites": [["Ag", "4c", 0.25, 0.25, 0], ["S", "4e", 0, 0.0922, 0.25]]}}, "notes_on_the_results": {"notes": ["Through its 6 S, Ag shares edges with 12 Ag, and corners with 6 Ag (Ag–S–Ag 153 to 164°).", "Another structure of this formula, one built by analogy with a form of CuS, in space group Cmcm, lies 22 meV per atom below the crystal. That structure has a formation energy of −0.065 eV per atom and 21.9 Å³ per atom, and is listed with 12 atoms in its primitive cell. On its own mesh of k-points, that structure's gap is zero in r²SCAN.", "No lower state came from starting with parallel spins."]}, "run_times": {"relaxation_and_ground_state": ["The learned potential PET-MAD, first guess at the structure, which DFT may not use (4 atoms): 12 s on 4 vCPUs (AMD EPYC).", "r²SCAN single point, 4 runs (4 atoms): from 7 s (384 k-points, light settings) to 16 s (384 k-points, spin-polarised, light settings) on 4 vCPUs (Intel Xeon), summing to 50 s.", "r²SCAN relaxation, 2 runs (4 atoms): 6 s (500 k-points, 7 steps) and 19 s (2,916 k-points, 6 steps) on 16 vCPUs (Intel Xeon).", "r²SCAN single point with band energies (4 atoms, 605 k-points, bands at 795 k-points): 14 s on 16 vCPUs (Intel Xeon).", "Together these used 15 vCPU-minutes."]}}